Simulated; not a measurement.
{"formula": "La3Zn", "space_group": "Immm", "property": "optical response and colour of a metal", "method": {"name": "r²SCAN", "program": "dft", "known_error": "In our tests on 21 metals, its reflectance near 633 nm missed the measured one by 4 percentage points in the median, but by 19 to 28 in copper, TiN and AuAl₂, and in an earlier test by 38 in VN."}, "notes": ["The spectrum is that of independent particles, without local fields or spin–orbit coupling. The free electrons' damping isn't calculated, but taken as 0.1 eV. The transitions between bands are smeared by 0.1 eV, and their lifetimes, which would smooth peaks and dips, are left out.", "A reflectance is a flat surface's at normal incidence, and the colour is that of its mirror reflection in daylight. They and ε are means over polarisations. The film is free-standing and has that mean ε, and the sunlight is AM1.5G. The sphere is far smaller than the wavelength, and a value for a range is a mean over photon energy.", "r²SCAN misplaces the f levels of La, so the transitions from or to them are unreliable.", "The lowest plasmon is taken as the first energy at which ε₁ rises through zero with an ε₂ under 2, or under 5 if that zero is sharp. The strongest peak of energy loss can lie far higher. Over 8 eV ε₁ often grazes zero, so the plasmon can be many eV wide, and another zero could have counted. Its energy hasn't been tested against measurement."], "caution": "The crystal's structure or ground state is in some doubt; see the notes after the results.", "values": {"unscreened_plasma_energy_of_free_electrons_eV": 3.65, "least_unscreened_plasma_energy_over_polarisations_eV": 3.59, "polarisation_of_plasmon_and_onset": "none, as they are those of the mean ε", "lowest_plasmon_eV": 10.93, "interband_onset_eV": null, "reflectance_percent": {"450 nm": 67, "550 nm": 68, "633 nm": 68, "650 nm": 68}, "permittivity_at_633_nm": {"ε1": -13, "ε2": 25}, "interband_ε2": {"0.5 eV": 78, "0.75 eV": 49, "1 eV": 36, "1.25 eV": 34, "1.5 eV": 37, "2 eV": 24, "3 eV": 8.6, "5 eV": 4.1}, "plasmonic_quality_−ε1/ε2_at_633_nm": 0.51, "colour_CIELAB": {"L*": 86, "a*": -1, "b*": 1, "C*": 2}, "sunlight_absorbed_by_an_opaque_piece_percent": 33, "daylight_through_a_10_nm_film_percent": 20, "width_of_hyperbolic_range_eV": 0.0, "absorption_of_a_small_sphere_in_water_um2_per_um3": {"400 to 700 nm": 16, "700 to 1350 nm": 4.0}, "mean_interband_ε2_from_800_to_2500_nm": 43}, "structure": {"cell": {"a": 3.902, "b": 5.469, "c": 12.042}, "sites": [["La", "2a", 0, 0, 0], ["La", "4j", 0.5, 0, 0.2927], ["Zn", "2c", 0.5, 0.5, 0]], "relaxed_in": "r²SCAN", "starting_structure": "a calculated one from the Alexandria database"}, "ground_state": {"method": "r²SCAN", "program": "dft", "energy_above_hull_meV_per_atom": 24, "magnetic_order": "none"}, "notes_on_the_results": {"notes": ["The free electrons' plasma energy is 3.65 eV (3.6 along a, 3.7 along b and 3.7 along c). The mean ε₁ first rises through zero at 1.24 eV, but with an ε₂ of 35 that is too damped to count as a plasmon. The lowest zero that is sharp, or has little loss, is the plasmon at 10.93 eV.", "The mean ε₂ of the transitions between bands is already over 1 at 0.3 eV, the lowest energy that is looked at, so no onset is given. A clear window, in which it stays under 1 just above the plasmon, is looked for only where the plasmon lies under 5 eV.", "At 633 nm, depending on the polarisation, it reflects 70% along a, 67% along b and 68% along c, a contrast of 4 points by the unrounded values.", "The absorption of a small sphere of it in water has no strong, clear peak between 0.5 and 5 eV, but rises to 119 μm² per μm³ by 5 eV. The sphere's plasmon needs ε₁ near −3.5 and a small ε₂.", "From 1.00 eV to 1.49 eV, ε₁ is negative for one polarisation and positive for another. But to count as hyperbolic it has to be larger in size than ε₂ in both, and no such range is 0.05 eV wide. Within that stretch it comes nearest at 1.28 eV, where ε is 3.5 + 35i along a, 2.5 + 38i along b and −4.9 + 33i along c.", "The remaining notes are on the crystal's structure and ground state.", "Another structure of this formula, one from Alexandria in space group P4/mmm, lies 5 meV per atom below the crystal."]}, "run_times": {"this_property": ["r²SCAN single point with independent-particle optics (4 atoms, 480 k-points, 240-point k-mesh for the optics, 95 bands, k·p interpolation between the k-points): 54 s on 4 vCPUs (AMD EPYC)."]}}